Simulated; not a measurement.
{"formula": "LaCu4Au", "space_group": "F-43m", "property": "Bader charges", "method": {"name": "r²SCAN, with Bader's analysis of the density", "program": "our DFT code", "known_error": "In our tests on over 100 crystals, our DFT code's and VASP's mean charges of an element differed by 0.01 e in the median, and by about 0.3 e at most, in perchlorates, where our DFT code's match a calculation with all the electrons."}, "notes": ["A Bader charge is not an oxidation state: in a salt it's usually smaller, and in an alloy it also counts how the atoms share the space.", "Our own script averages the atoms' charges, and gives any maximum of the density on a bond between two like atoms of a non-metal or metalloid to those atoms.", "Electrons between the atoms, as in an electride, count as an atom's unless the density has a maximum there.", "The values leave out spin–orbit coupling."], "structure": {"cell": {"a": 7.24}, "sites": [["La", "4a", 0, 0, 0], ["Cu", "16e", 0.623, 0.623, 0.623], ["Au", "4c", 0.25, 0.25, 0.25]], "relaxed_in": "r²SCAN", "starting_structure": "a calculated one from the Alexandria database"}, "values": {"mean_charges_e": {"La": 1.44, "Cu": -0.16, "Au": -0.8}, "mean_basin_volumes_Å3": {"La": 18.8, "Cu": 13.5, "Au": 22.2}}, "ground_state": {"method": "r²SCAN", "program": "our DFT code", "energy_above_hull_meV_per_atom": 46, "magnetic_order": "none"}, "run_times": {"this_property": ["Our DFT code, r²SCAN single point with Bader charges (6 atoms, 1,024 k-points): 18 s on 4 vCPUs (AMD EPYC)."]}}